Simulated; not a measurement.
{"formula": "CaAuCd", "space_group": "Pnma", "property": "orbital make-up of the electronic states", "method": {"name": "r²SCAN, with Löwdin's projections of the states", "program": "our DFT code", "known_error": "In our tests on 61 crystals, our DFT code and VASP agreed within 0.05 eV on a centre and 1 point on a share nine times in ten, but another choice of orbitals often changes a share by 10 to 60% of itself, and typically moves a centre by 0.1 eV, or by 0.3 for an early metal's d and 0.7 for a metal's p."}, "notes": ["Our DFT code projects the states on free atoms' orbitals, made orthogonal by Löwdin's method, and our own script averages over energy, so counts and shares are approximate.", "A shell's centre is the mean energy of the middle 80% of its filled states, over all its element's atoms, and its marks are the means around their 10% and 90% points. Its count includes its share of the bonds, so a formally empty shell has one too.", "In our tests against measurement (in arXiv:1505.05245 and arXiv:2007.11150), r²SCAN put the d states of Zn and Cd 1.6 to 3.2 eV too high.", "Energies are from the Fermi level, and states are counted down to −12 eV, or −17 for Cd 4d. A shell may have gaps between its marks, so its centre is a mean and needn't be a level. Weight in a distant band can pull a mark far out, and the centre too.", "Densities of states are of both spins, and are converged to about 5%, except beside narrow peaks and in dips. Those at the Fermi level are averaged over about 0.1 eV, so beside a steep edge they take in its tail.", "The empty d shell of Ca is projected on for the shares, and not for the counts.", "The d shell of Ca is wide enough to take in part of the neighbours' states, so its weight at the Fermi level can be too high.", "These states are calculated without spin–orbit coupling, which would split Au 5d."], "caution": "Some of these results are doubtful; see the notes after them.", "structure": {"cell": {"a": 7.369, "b": 4.352, "c": 8.802}, "sites": [["Ca", "4c", 0.0424, 0.25, 0.1809], ["Au", "4c", 0.251, 0.25, 0.8704], ["Cd", "4c", 0.1412, 0.25, 0.5599]], "relaxed_in": "r²SCAN", "starting_structure": "a calculated one from the Materials Project"}, "values": {"filled_shells": {"Au 5d": {"electrons_per_atom": 9.8, "centre_eV": -4.77, "lower_mark_eV": -5.3, "upper_mark_eV": -4.3}, "Cd 4d": {"electrons_per_atom": 10.0, "centre_eV": -9.15, "lower_mark_eV": -9.4, "upper_mark_eV": -8.9}}, "states_at_the_fermi_level_per_eV_per_atom": 0.42, "mean_states_per_eV_per_atom_in_ranges_from_the_fermi_level": {"−1.5 to 0 eV": 0.35, "−0.3 to 0 eV": 0.44, "0 to 0.3 eV": 0.39, "0 to 1.5 eV": 0.52}, "shares_at_the_fermi_level_percent": {"Ca 3d": 34, "Au 5d": 3, "the rest": 62}, "states_at_the_fermi_level_per_eV_per_atom_of_its_element": {"Ca 3d": 0.42, "Au 5d": 0.041, "Cd 4d": 0.005}}, "ground_state": {"method": "r²SCAN", "program": "our DFT code", "energy_above_hull_meV_per_atom": 0, "magnetic_order": "none"}, "notes_on_the_results": {"notes": ["Within 1.5 eV of the Fermi level the density of states, per eV and atom and averaged over about 0.1 eV, is highest (0.72) at +1.05 eV. Within 1.5 eV of the Fermi level it is lowest (0.23) at −1.35 eV.", "The rest of the states lies in shells that aren't named, such as most elements' outer s, or in no orbital, as between the atoms. At the Fermi level it is so large that the named shells are a poor description. Most metals' empty p shells aren't projected on, so their neighbours' counts and shares take in part of that weight."]}, "run_times": {"this_property": ["Our DFT code, r²SCAN single point with density of states, 2 runs (12 atoms, 160 k-points, 1,080-point k-mesh for the density of states): 24 to 41 s each on 16 vCPUs (AMD EPYC).", "Of these, the runs added for the analysis of the shells (methods run: r²SCAN) used 6.4 vCPU-minutes.", "Of these, the runs added for the analysis of the Fermi level (methods run: r²SCAN) used 11 vCPU-minutes.", "A calculation may also rest on runs that weren't added for it."]}}